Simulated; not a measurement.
{"formula": "Hf2AlGe", "space_group": "P2_1/m", "property": "plasma frequency and Fermi velocity", "method": {"name": "r²SCAN", "program": "The DFT code and BoltzTraP2 26.3.1", "known_error": "In our tests on 28 metals, its plasma frequencies missed the measured ones by 13% in the median and were mostly too high, most of all in the magnets Fe and FeSn, at 1.7 and 2.6 times the measured."}, "notes": ["BoltzTraP2 interpolated the bands from 2806 irreducible k-points. The sums over the Fermi surface are at 300 K, without spin–orbit coupling. The plasma frequency is Drude's, unscreened. All electrons are taken to have one mean free path λ, which isn't calculated. Correlations that make electrons heavier are left out."], "structure": {"cell": {"a": 5.403, "b": 3.802, "c": 7.675, "beta": 110.35}, "sites": [["Hf", "2e", 0.2112, 0.25, 0.4242], ["Hf", "2e", 0.7236, 0.25, 0.9302], ["Al", "2e", 0.6237, 0.25, 0.2899], ["Ge", "2e", 0.1321, 0.25, 0.7927]], "relaxed_in": "r²SCAN", "starting_structure": "a calculated one from the Alexandria database"}, "values": {"plasma_frequency_eV": 3.88, "rms_fermi_velocity_1e5_m_per_s": 5.0, "resistivity_times_mean_free_path_1e-16_ohm_m2": 17.0, "lowest_plasma_frequency_eV": 2.92, "highest_plasma_frequency_eV": 5.06, "resistivity_times_mean_free_path_along_best_axis_1e-16_ohm_m2": 10.1, "resistivity_times_mean_free_path_along_worst_axis_1e-16_ohm_m2": 29.7}, "ground_state": {"method": "r²SCAN", "program": "dft", "energy_above_hull_meV_per_atom": 53, "magnetic_order": "none"}, "notes_on_the_results": {"notes": ["The plasma frequency is 5.06 eV along b, 3.33 along a and 2.92 normal to the ab plane, with a root mean square of 3.88. On their own k-mesh, these sums have 0.43 states per eV and atom at the Fermi level.", "The resistivity times λ is 10.1 × 10⁻¹⁶ Ω m² along b, 22.8 at 3° from a and 29.7 at 3° from the normal to the ab plane, with a harmonic mean of 17.0."]}, "run_times": {"this_property": ["r²SCAN single point with band energies, 8 runs (8 atoms, 288 k-points): from 8 s (bands at 158 k-points) to 31 s (bands at 1,403 k-points) on 16 vCPUs (AMD EPYC), summing to 2.4 min.", "BoltzTraP2, band interpolation and Boltzmann transport, 4 runs (8 atoms, 5 bands): from 5 s (158 irreducible k-points) to 67 s (2,806 irreducible k-points) on 4 vCPUs (AMD EPYC), summing to 86 s.", "Together these used 43 vCPU-minutes."]}}